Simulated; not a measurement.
{"formula": "LaMnSbO6", "space_group": "P312", "property": "dielectric response", "method": {"name": "r²SCAN+U (U = 1.7 eV on Mn) finite displacements for the vibrations and the Born charges, by forces and Berry phases, and HSE06 perturbation theory for the electronic permittivity, at 0 K, in its magnetic order and averaged over that order's domains", "program": "dft", "known_error": "In our tests of this method on magnetic insulators in which HSE06 gave a value, most of them with a U, the electronic permittivity was typically 5% from the measured one (12 crystals, whose mean errors reached 10%), and the static one typically 7% (15, many measured at room temperature, whose mean errors reached 21%)."}, "notes": ["Perturbation theory here doesn't take r²SCAN with spin, so the electronic permittivity is HSE06's, on the same structure.", "The indices and the reflectance, at normal incidence, hold well below the gap and above the vibrations, and the polarisability is by Clausius and Mossotti's relation. A single permittivity is a mean over directions, and the single index and the reflectance follow from the mean electronic permittivity. The principal indices are listed lowest first, and the birefringence is their spread.", "Tensors have x along a and y in the plane of a and b, and a Born tensor is that of the atom at its site's listed position, with a row for each direction of the field.", "The listed frequencies are harmonic, at Γ and transverse, with each degenerate set given once. Stability away from Γ wasn't calculated.", "The static permittivity is for a cell that keeps its shape, so it leaves out any part from a piezoelectric strain.", "The values leave out spin–orbit coupling.", "The remaining notes are on the crystal's structure and ground state.", "In our tests on oxides, the gap in r²SCAN with a U missed measured ones by 0.5 eV on average, and was about as often too wide as too narrow.", "r²SCAN+U can choose the wrong magnetic order, or give one to a crystal that really has none."], "structure": {"cell": {"a": 5.13, "c": 5.225}, "sites": [["La", "1a", 0, 0, 0], ["Mn", "1d", "1/3", "2/3", 0.5], ["Sb", "1f", "2/3", "1/3", 0.5], ["O", "6l", 0.0107, 0.379, 0.2926]], "relaxed_in": "r²SCAN+U (U = 1.7 eV on Mn)", "starting_structure": "a calculated one, made by putting other elements into a structure from the Materials Project or the Crystallography Open Database and relaxing it with the learned potential PET-OMat"}, "values": {"static_permittivity": 15.5, "electronic_permittivity": 4.28, "ionic_permittivity": 11.3, "refractive_index": 2.07, "principal_refractive_indices": [1.941, 2.128, 2.128], "birefringence": 0.187, "reflectance_below_the_gap": 0.121, "electronic_polarisability_Å3_per_formula_unit": 14.8, "static_permittivity_tensor": [[16.6, 0, 0], [0, 16.6, 0], [0, 0, 13.4]], "electronic_permittivity_tensor": [[4.53, 0, 0], [0, 4.53, 0], [0, 0, 3.77]], "born_charges_e": [{"site": "La", "mean": 4.69, "tensor": [[4.22, 0, 0], [0, 4.22, 0], [0, 0, 5.62]]}, {"site": "Mn", "mean": 3.75, "tensor": [[4.24, 0, 0], [0, 4.24, 0], [0, 0, 2.78]]}, {"site": "Sb", "mean": 4.57, "tensor": [[5.47, 0, 0], [0, 5.47, 0], [0, 0, 2.77]]}, {"site": "O", "mean": -2.17, "tensor": [[-2.21, -0.41, 0.06], [-0.54, -2.43, -0.93], [0.2, -0.93, -1.86]]}], "infrared_active_frequencies_cm-1": [120, 135, 189, 230, 284, 311, 377, 466, 507, 531, 545, 584, 653], "permittivity_that_each_adds": [3.9, 2.07, 0.06, 0.34, 0.41, 1.01, 0.08, 2.05, 0.27, 0.37, 0.31, 0.35, 0.05], "other_optical_frequencies_cm-1": [336, 626, 691], "highest_polar_longitudinal_frequency_cm-1": 719}, "ground_state": {"method": "r²SCAN+U", "program": "dft", "energy_above_hull_meV_per_atom": 0, "magnetic_order": "antiferromagnetic"}, "notes_on_the_results": {"notes": ["Of the 11.3 that the ions add to the mean permittivity, 3.90 comes from the vibration at 120 cm⁻¹ (kinetic energy 66% La, 14% O and 14% Sb), 2.07 from that at 135 cm⁻¹ (49% La and 40% O) and 2.05 from that at 466 cm⁻¹ (73% O and 26% Mn). The polar vibrations' mean frequency, weighted by what each adds and taken over inverse squares, is 164 cm⁻¹.", "The lowest optical vibration's kinetic energy is 66% La, 14% O and 14% Sb, and the highest one's 100% O.", "For comparison, the crystal was relaxed again and calculated wholly in PBEsol, with a U of 3.9 eV on Mn. Its volume there is 0.7% smaller. Its gap on the k-mesh is then 2.49 eV. That gives a mean electronic permittivity of 5.03 and a static one of 16.4, with the lowest vibration at 121 cm⁻¹. That relaxation, and any run in PBEsol with phonons or Berry phases, count in this record's times, but not in its values."]}, "run_times": {"this_property": ["r²SCAN+U finite-difference Γ-point phonons with their ground state (18 atoms, 45 k-points, spin-polarised): 4.1 min on 16 vCPUs (AMD EPYC).", "r²SCAN+U single point with Berry-phase polarisation, 28 runs (18 atoms, 5×5×5 k-mesh, spin-polarised): 15 to 38 s each on 16 vCPUs, summing to 15 min.", "HSE06 single point (18 atoms, 12 k-points, spin-polarised): 25 s on 16 vCPUs (AMD EPYC).", "HSE06 DFPT permittivity and Born charges with their ground state (18 atoms, 12 k-points, further k-points of its own for the field's response, spin-polarised): 4.7 min on 16 vCPUs (AMD EPYC).", "PBEsol+U single point, 2 runs (18 atoms, spin-polarised): 30 s (45 k-points) and 99 s (180 k-points) on 4 vCPUs (Intel Xeon).", "PBEsol+U relaxation (18 atoms, 45 k-points, spin-polarised, 6 steps): 14 s on 16 vCPUs (AMD EPYC).", "PBEsol+U single point with band energies (18 atoms, 180 k-points, bands at 80 k-points, spin-polarised): 55 s on 16 vCPUs (Intel Xeon).", "PBEsol+U single point with band energies, 2 runs (18 atoms, 180 k-points, spin-polarised): 60 s (bands at 39 k-points) and 96 s (bands at 42 k-points) on 4 vCPUs (Intel Xeon).", "PBEsol+U DFPT Γ-point phonons, permittivity and Born charges with their ground state (18 atoms, 75 k-points, further k-points of its own for the field's response, spin-polarised): 2.0 min on 16 vCPUs (AMD EPYC).", "Together these used 7.5 vCPU-hours."]}}